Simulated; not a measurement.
{"formula": "Rb2CdPu3O12", "space_group": "P-1", "property": "orbital make-up of the electronic states", "method": {"name": "r²SCAN+U (U = 1 eV on Pu), with Löwdin's projections of the states", "program": "dft", "known_error": "We haven't tested it with a U on an f shell, and without a U another choice of orbitals often changes a share by 10 to 60% of itself, and typically moves a centre by 0.1 eV, or by 0.3 for an early metal's d and 0.7 for a metal's p."}, "notes": ["The DFT code projects the states on free atoms' orbitals, made orthogonal by Löwdin's method, and our own script averages over energy, so counts and shares are approximate.", "A shell's centre is the mean energy of the middle 80% of its filled states, over all its element's atoms, and its marks are the means around their 10% and 90% points. Its count includes its share of the bonds, so a formally empty shell has one too.", "What a shell has below the lowest energy that is counted, as in the 2s bands of N, O and F, is left out, so its count can be short.", "In our tests against measurement (in arXiv:1505.05245 and arXiv:2007.11150), r²SCAN put the d states of Zn and Cd 1.6 to 3.2 eV too high.", "Energies are from the valence-band top, and states are counted down to −12 eV, or −17 for Rb 4p and Cd 4d. A shell may have gaps between its marks, so its centre is a mean and needn't be a level. Weight in a distant band can pull a mark far out, and the centre too.", "The U lowers the filled states of the shell that it acts on and raises the empty ones, so these figures depend on its size.", "In reality the 5f states of Pu are much changed by spin–orbit coupling and by correlation, which are left out, so their figures are only a rough guide.", "The shares of the highest filled and the lowest empty state are means over any states that are degenerate with them. Those within 0.3 eV can differ, since a flatter band nearby can outweigh that state.", "The rest of the states lies in shells that aren't named, such as most elements' outer s, or in no orbital, as between the atoms. Most metals' empty p shells aren't projected on, so their neighbours' counts and shares take in part of that weight.", "The d shell of Pu is wide enough to take in part of the neighbours' states, so its weight in the filled states can be too high.", "These states are calculated without spin–orbit coupling, which would split Rb 4p.", "The remaining notes are on the crystal's structure and ground state.", "With spin–orbit coupling a gap in r²SCAN+U is usually too narrow, so it needn't be nearer the real one than the gap without.", "r²SCAN+U can choose the wrong magnetic order, or give one to a crystal that really has none.", "With a U, an order of the f orbitals can distort a crystal far more than it really does."], "caution": "The crystal's structure or ground state is in some doubt; see the notes after the results.", "values": {"filled_shells": {"Rb 4p": {"electrons_per_atom": 6.0, "centre_eV": -9.97, "lower_mark_eV": -10.0, "upper_mark_eV": -9.9}, "Cd 4d": {"electrons_per_atom": 9.9, "centre_eV": -6.97, "lower_mark_eV": -7.3, "upper_mark_eV": -5.2}, "Pu 6d": {"electrons_per_atom": 1.6, "centre_eV": -3.73, "lower_mark_eV": -4.9, "upper_mark_eV": -2.4}, "Pu 5f": {"electrons_per_atom": 4.8, "centre_eV": -2.19, "lower_mark_eV": -3.6, "upper_mark_eV": -0.8}, "O 2p": {"electrons_per_atom": 4.5, "centre_eV": -2.67, "lower_mark_eV": -4.4, "upper_mark_eV": -0.9}}, "shares_within_0.3_eV_of_the_valence_band_top_percent": {"Pu 5f": 51, "O 2p": 44, "Pu 6d": 1, "the rest": 4}, "shares_within_0.3_eV_of_the_conduction_band_bottom_percent": {"Pu 5f": 83, "O 2p": 13, "Pu 6d": 1, "the rest": 3}, "shares_of_the_highest_filled_state_percent": {"Pu 5f": 53, "O 2p": 42, "the rest": 5}, "shares_of_the_lowest_empty_state_percent": {"Pu 5f": 85, "O 2p": 10, "the rest": 5}, "other_spins_edge_below_the_valence_band_top_eV": 0.45, "other_spins_edge_above_the_conduction_band_bottom_eV": 0.15, "top_and_bottom_have_opposite_spins": false}, "structure": {"cell": {"a": 7.482, "b": 7.496, "c": 7.543, "alpha": 63.67, "beta": 64.49, "gamma": 64.13}, "sites": [["Rb", "2i", 0.4164, 0.359, 0.3568], ["Cd", "1a", 0, 0, 0], ["Pu", "1b", 0, 0, 0.5], ["Pu", "1c", 0, 0.5, 0], ["Pu", "1d", 0.5, 0, 0], ["O", "2i", 0.0749, 0.6473, 0.0828], ["O", "2i", 0.0801, 0.7103, 0.6619], ["O", "2i", 0.0836, 0.0696, 0.6536], ["O", "2i", 0.308, 0.3167, 0.9234], ["O", "2i", 0.3253, 0.94, 0.293], ["O", "2i", 0.3418, 0.9159, 0.9325]], "relaxed_in": "r²SCAN+U (U = 1 eV on Pu)", "starting_structure": "a calculated one from the Alexandria database"}, "ground_state": {"method": "r²SCAN+U", "program": "dft", "energy_above_hull_meV_per_atom": 79, "magnetic_order": "ferrimagnetic", "kind_of_order_is_decided_in_this_method": false}, "notes_on_the_results": {"notes": ["The highest energy at which Rb 4p holds most of the states is −9.89 eV, and the next band begins 2.50 eV above that.", "The remaining notes are on the crystal's structure and ground state.", "The crystal's relaxation began in space group R-3m with 18 atoms in the primitive cell, and didn't keep that symmetry.", "The ground state's moments on plutonium are the spins alone, without the orbital moments that spin–orbit coupling brings. The real moments on plutonium, and their order, may be quite different, or they may vanish.", "The magnetic order is undecided, since the lowest states are too close to rank with confidence.", "The electrons with a U may settle in several states, and this is the lowest that a search found in this cell."]}, "run_times": {"this_property": ["r²SCAN+U single point with density of states (18 atoms, 4×4×4 k-mesh, 9×9×9 k-mesh for the density of states, spin-polarised): 6.5 min on 16 vCPUs (Intel Xeon)."]}}